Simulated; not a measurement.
{"formula": "CaLaRhAu", "space_group": "Amm2", "property": "Bader charges", "method": {"name": "r²SCAN, with Bader's analysis of the density", "program": "our DFT code", "known_error": "In our tests on over 100 crystals, our DFT code's and VASP's mean charges of an element differed by 0.01 e in the median, and by about 0.3 e at most, in perchlorates, where our DFT code's match a calculation with all the electrons."}, "notes": ["A Bader charge is not an oxidation state: in a salt it's usually smaller, and in an alloy it also counts how the atoms share the space.", "Our own script averages the atoms' charges, and gives any maximum of the density on a bond between two like atoms of a non-metal or metalloid to those atoms.", "Electrons between the atoms, as in an electride, count as an atom's unless the density has a maximum there.", "The values leave out spin–orbit coupling."], "values": {"mean_charges_e": {"Ca": 1.37, "La": 1.37, "Rh": -1.37, "Au": -1.36}, "mean_basin_volumes_Å3": {"Ca": 14.2, "La": 23.2, "Rh": 28.7, "Au": 31.8}}, "structure": {"cell": {"a": 4.226, "b": 4.009, "c": 11.547}, "sites": [["Ca", "2a", 0, 0, 0], ["La", "2b", 0.5, 0, 0.2797], ["Rh", "2a", 0, 0, 0.7302], ["Au", "2b", 0.5, 0, 0.5614]], "relaxed_in": "r²SCAN", "starting_structure": "a calculated one from the Alexandria database"}, "ground_state": {"method": "r²SCAN", "program": "our DFT code", "energy_above_hull_meV_per_atom": 54, "magnetic_order": "none"}, "run_times": {"this_property": ["Our DFT code, r²SCAN single point with Bader charges (4 atoms, 2,112 k-points): 39 s on 4 vCPUs (AMD EPYC)."]}}